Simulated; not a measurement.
{"formula": "Ca2Cu(PO4)2", "space_group": "P-1", "property": "refractive index and optical absorption", "method": {"name": "r²SCAN by independent particles, moved to HSE06's gap, without excitons, local fields, phonons or spin–orbit coupling", "program": "dft", "known_error": "We have no test on magnets, and in our tests on 54 other crystals with direct gaps over 1.2 eV, it missed the refractive index measured below the gap by 3% on average."}, "notes": ["The onsets share the error of HSE06's gap. In our tests on nine magnetic oxides of copper, HSE06's gap was always wider than the measured one, by 1.4 eV on average.", "Coordinates of k are in the reciprocal axes of the conventional cell.", "The remaining notes are on the crystal's structure and ground state.", "r²SCAN can choose the wrong magnetic order, or give one to a crystal that really has none."], "caution": "Some of these results are doubtful; see the notes after them.", "structure": {"cell": {"a": 4.738, "b": 5.74, "c": 6.654, "alpha": 78.03, "beta": 87.63, "gamma": 72.13}, "sites": [["Ca", "2i", 0.3044, 0.313, 0.3262], ["Cu", "1a", 0, 0, 0], ["P", "2i", 0.3771, 0.2833, 0.7952], ["O", "2i", 0.2288, 0.5449, 0.663], ["O", "2i", 0.2211, 0.2331, 1.0013], ["O", "2i", 0.3044, 0.7195, 0.1559], ["O", "2i", 0.3737, 0.0881, 0.6704]], "relaxed_in": "r²SCAN", "starting_structure": "a calculated one from the Open Quantum Materials Database"}, "values": {"refractive_index_at_long_wavelengths": 1.63, "electronic_permittivity": 2.65, "refractive_index_at_589_nm": 1.64, "refractive_index_at_589_nm_by_polarisation": {"at 29° from c": 1.59, "at 27° from a": 1.66, "at 58° from b": 1.67}, "birefringence_at_long_wavelengths": 0.068, "birefringence_at_589_nm": 0.076, "abbe_number": 58, "onset_of_direct_absorption_at_1_per_μm_eV": 4.91, "onset_above_band_gap_eV": 0.59, "onset_of_direct_absorption_at_10_per_μm_eV": 5.04, "direct_absorption_at_589_nm_per_μm": 0, "efficiency_of_an_ideal_solar_cell_0.5_μm_thick_by_direct_absorption_percent": 0.0}, "ground_state": {"method": "r²SCAN", "program": "dft", "energy_above_hull_meV_per_atom": 0, "magnetic_order": "ferromagnetic", "kind_of_order_is_decided_in_this_method": false}, "notes_on_the_results": {"notes": ["Every transition is moved up by 2.43 eV, which makes the least direct gap 4.78 eV, as in HSE06. The band gap in HSE06 is 4.33 eV, and without a phonon or the flip of a spin nothing is absorbed between the two.", "The transition across r²SCAN's least direct gap, at the zone-boundary point k = (0.5, 0.5, 0), is forbidden or nearly so: its Kane energy 2|p|²/m is under 0.01 eV. No transition at that point up to 3.0 eV higher has a mean Kane energy of 1 eV.", "Some polarisation reaches 1 per μm at 4.83 eV, and at 8.74 eV all of them do, a spread of 3.92 eV. The first polarisation lies at 18° from a and the last at 26° from c, 78° apart.", "Up to 12 eV, the mean ε₂, smoothed by 0.1 eV, has peaks of 0.32 at 5.0 eV, 1.1 at 5.9 eV, 0.64 at 6.9 eV and 0.40 at 7.9 eV.", "The shift exceeds the gap that it corrects, so the strength of the absorption near the edge is uncertain. Where that absorption is strong, the index is uncertain too, even at long wavelengths. In a magnet one shift for all transitions is crude, and those within an ion's own shell, which colour many such crystals, are missing.", "The remaining notes are on the crystal's structure and ground state.", "The magnetic order is undecided, since the lowest states are too close to rank with confidence.", "Without a U, the gap in r²SCAN of a compound with moments on an open d shell can be several times too narrow."]}, "run_times": {"this_property": ["HSE06 single point with band energies (13 atoms, 60 k-points, bands at 7 k-points, spin-polarised): 41 s on 16 vCPUs (AMD EPYC).", "r²SCAN single point with independent-particle optics (13 atoms, 288 k-points, 97 bands, k·p interpolation between the k-points, spin-polarised): 50 s on 16 vCPUs (AMD EPYC).", "r²SCAN single point with independent-particle optics (13 atoms, 288 k-points, 1 k-point for the optics, 29 empty bands, spin-polarised): 54 s on 16 vCPUs (AMD EPYC).", "Together these used 39 vCPU-minutes."]}}